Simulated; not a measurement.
{"formula": "Rb2Mg2O3", "space_group": "P2_1/c", "property": "Bader charges", "method": {"name": "r²SCAN, with Bader's analysis of the density", "program": "our DFT code", "known_error": "In our tests on over 100 crystals, our DFT code's and VASP's mean charges of an element differed by 0.01 e in the median, and by about 0.3 e at most, in perchlorates, where our DFT code's match a calculation with all the electrons."}, "notes": ["A Bader charge is not an oxidation state: in a salt it's usually smaller, and in an alloy it also counts how the atoms share the space.", "Our own script averages the atoms' charges, and gives any maximum of the density on a bond between two like atoms of a non-metal or metalloid to those atoms.", "The remaining notes are on the crystal's structure and ground state.", "The gap in r²SCAN is typically 20 to 30% too narrow, by our tests."], "caution": "The crystal's structure or ground state is in some doubt; see the notes after the results.", "structure": {"cell": {"a": 5.943, "b": 6.223, "c": 6.619, "beta": 113.26}, "sites": [["Rb", "4e", 0.1815, 0.1195, 0.4209], ["Mg", "4e", 0.3381, 0.6046, 0.5783], ["O", "2a", 0, 0, 0], ["O", "4e", 0.4161, 0.6496, 0.3053]], "relaxed_in": "r²SCAN", "starting_structure": "a calculated one from the Alexandria database"}, "values": {"mean_charges_e": {"Rb": 0.77, "Mg": 1.72, "O": -1.66}, "mean_basin_volumes_Å3": {"Rb": 22.7, "Mg": 5.4, "O": 18.7}}, "ground_state": {"method": "r²SCAN", "program": "our DFT code", "energy_above_hull_meV_per_atom": 66, "magnetic_order": "none"}, "notes_on_the_results": {"notes": ["The remaining notes are on the crystal's structure and ground state.", "Learned potentials relaxed some other structures of this formula and put them higher, and DFT didn't calculate them, so one may still be lower."]}, "run_times": {"this_property": ["Our DFT code, r²SCAN single point with Bader charges (14 atoms, 162 k-points): 37 s on 4 vCPUs (Intel Xeon)."]}}